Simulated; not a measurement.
{"series": "A metal's adatom takes a ligand from the terrace and desorbs (the metal and its face: Nb on Nb(110); the element that it takes: Br; its other ligands, which are O atoms: 0; the atoms of that element on the cell's terrace: 1)", "what_changes": "the atoms of that element that it already has", "about": "These values are gathered from the members' own records, and the series may have further members that aren't given here. A pair of members is compared in the methods that have both. The methods disagree on it if two put it in opposite orders, each by more than any stated margin, and it's otherwise too close to tell if one is within that margin. Signs are counted likewise. A percentage is null where the mean size is within the margin. Agreement between methods doesn't show that they're right.", "quantities": [{"quantity": "the barrier to the ligand's uptake, from the lowest earlier minimum, in eV", "methods_and_checks": ["Plane-wave PAW DFT on slabs in the DFT code, with no zero-point terms. A learned potential proposed the structures, r²SCAN+rVV10 converged them, and any other method is a single point on those. This sort of step hasn't been checked against measurements. In a related check of 14 measured bonds of H, O, Cl and I atoms to metals, r²SCAN+rVV10 overbound by a mean 12% (28% in the four with a halogen), where RPBE erred by 5%. RPBE has no dispersion term, so can put a state that dispersion binds, as it does a large adsorbed molecule, far too high. The methods' agreement is therefore also counted without it. Each member's path starts from just one arrangement. So a difference of several tenths of an eV, or as much as a barrier itself, may only reflect the side from which the ligand comes, or a missed path."], "members": [{"member": "0", "note": "Its own record lists a doubt. Its saddle is very loose, or another motion's. One of its adsorbed product's ligands still sits in a hollow of the terrace. The barrier's saddle is that of the approach across the terrace, with the new bond's atoms still 5.2 Å apart. The new bond forms over another saddle than the barrier's, which r²SCAN+rVV10 puts at +0.27 eV from the surface before the step.", "rev-vdW-DF2": 0.35, "RPBE": 0.33}, {"member": "1", "note": "Its own record lists a doubt. One of its adsorbed product's ligands still sits in a hollow of the terrace.", "r²SCAN+rVV10": 0.41, "rev-vdW-DF2": 0.31, "RPBE": 0.29}, {"member": "2", "note": "Its own record lists a doubt. One of its adsorbed product's ligands still sits in a hollow of the terrace. The barrier's saddle is that of the approach across the terrace, with the new bond's atoms still 4.5 Å apart. The new bond forms over another saddle than the barrier's, which r²SCAN+rVV10 puts at +0.47 eV from the surface before the step.", "r²SCAN+rVV10": 0.52, "rev-vdW-DF2": 0.43, "RPBE": 0.47}, {"member": "3", "note": "Its own record lists a doubt. The barrier's saddle is that of the approach across the terrace, with the new bond's atoms still 3.9 Å apart.", "r²SCAN+rVV10": 0.49, "rev-vdW-DF2": 0.47, "RPBE": 0.48}, {"member": "4", "note": "No path was found. One of its adsorbed product's ligands still sits in a hollow of the terrace."}]}, {"quantity": "the reaction energy of the ligand's uptake, to the lowest adsorbed product found, in eV", "methods_and_checks": ["Plane-wave PAW DFT on slabs in the DFT code, with no zero-point terms. A learned potential proposed the structures, r²SCAN+rVV10 converged them, and any other method is a single point on those. This sort of step hasn't been checked against measurements. In a related check of 14 measured bonds of H, O, Cl and I atoms to metals, r²SCAN+rVV10 overbound by a mean 12% (28% in the four with a halogen), where RPBE erred by 5%. RPBE has no dispersion term, so can put a state that dispersion binds, as it does a large adsorbed molecule, far too high. The methods' agreement is therefore also counted without it."], "members": [{"member": "0", "note": "Its own record lists a doubt. One of its adsorbed product's ligands still sits in a hollow of the terrace.", "r²SCAN+rVV10": 0.2, "rev-vdW-DF2": 0.15, "RPBE": 0.18}, {"member": "1", "note": "Its own record lists a doubt. One of its adsorbed product's ligands still sits in a hollow of the terrace.", "r²SCAN+rVV10": 0.04, "rev-vdW-DF2": 0.01, "RPBE": 0.02}, {"member": "2", "note": "Its own record lists a doubt. One of its adsorbed product's ligands still sits in a hollow of the terrace.", "r²SCAN+rVV10": 0.41}, {"member": "3", "note": "Its own record lists a doubt.", "r²SCAN+rVV10": 0.2, "rev-vdW-DF2": 0.22, "RPBE": 0.27}, {"member": "4", "note": "Its own record lists a doubt. One of its adsorbed product's ligands still sits in a hollow of the terrace.", "r²SCAN+rVV10": 0.94, "rev-vdW-DF2": 0.85, "RPBE": 0.65}]}, {"quantity": "the desorption energy of the lowest adsorbed product found, in eV", "methods_and_checks": ["Plane-wave PAW DFT on slabs in the DFT code, with no zero-point terms. A learned potential proposed the structures, r²SCAN+rVV10 converged them, and any other method is a single point on those. This sort of step hasn't been checked against measurements. In a related check of 14 measured bonds of H, O, Cl and I atoms to metals, r²SCAN+rVV10 overbound by a mean 12% (28% in the four with a halogen), where RPBE erred by 5%. RPBE has no dispersion term, so can put a state that dispersion binds, as it does a large adsorbed molecule, far too high. The methods' agreement is therefore also counted without it."], "members": [{"member": "0", "note": "Its own record lists a doubt. One of its adsorbed product's ligands still sits in a hollow of the terrace.", "r²SCAN+rVV10": 5.77, "rev-vdW-DF2": 5.99, "RPBE": 4.74}, {"member": "1", "note": "Its own record lists a doubt. One of its adsorbed product's ligands still sits in a hollow of the terrace.", "r²SCAN+rVV10": 5.81, "rev-vdW-DF2": 5.76, "RPBE": 4.19}, {"member": "2", "note": "Its own record lists a doubt. One of its adsorbed product's ligands still sits in a hollow of the terrace.", "r²SCAN+rVV10": 6.11, "rev-vdW-DF2": 5.74, "RPBE": 3.81}, {"member": "3", "note": "Its own record lists a doubt.", "r²SCAN+rVV10": 6.73, "rev-vdW-DF2": 6.07, "RPBE": 3.83}, {"member": "4", "note": "Its own record lists a doubt. One of its adsorbed product's ligands still sits in a hollow of the terrace.", "r²SCAN+rVV10": 7.67, "rev-vdW-DF2": 6.73, "RPBE": 4.54}], "agreement": {"margin": 0.03, "all methods but RPBE": {"on_each_member's_sign": {"agree": 5, "disagree": 0}, "on_each_pair's_order": {"agree": 7, "disagree": 2, "too_close_to_tell": 1}}, "all methods": {"on_each_member's_sign": {"agree": 5, "disagree": 0}, "on_each_pair's_order": {"agree": 3, "disagree": 6, "too_close_to_tell": 1}}, "rev-vdW-DF2 against r²SCAN+rVV10": {"on_each_member's_sign": {"agree": 5, "disagree": 0}, "on_each_pair's_order": {"agree": 7, "disagree": 2, "too_close_to_tell": 1}, "mean_difference": -0.36, "mean_absolute_difference_as_percent_of_the_mean_size": 7.0, "mean_absolute_difference_in_changes_between_members_as_percent_of_their_mean_size": 62.1}, "RPBE against r²SCAN+rVV10": {"on_each_member's_sign": {"agree": 5, "disagree": 0}, "on_each_pair's_order": {"agree": 3, "disagree": 6, "too_close_to_tell": 1}, "mean_difference": -2.2, "mean_absolute_difference_as_percent_of_the_mean_size": 34.2, "mean_absolute_difference_in_changes_between_members_as_percent_of_their_mean_size": 116.1}}}, {"quantity": "the reaction energy, to the product in the gas, in eV", "methods_and_checks": ["Plane-wave PAW DFT on slabs in the DFT code, with no zero-point terms. A learned potential proposed the structures, r²SCAN+rVV10 converged them, and any other method is a single point on those. This sort of step hasn't been checked against measurements. In a related check of 14 measured bonds of H, O, Cl and I atoms to metals, r²SCAN+rVV10 overbound by a mean 12% (28% in the four with a halogen), where RPBE erred by 5%. RPBE has no dispersion term, so can put a state that dispersion binds, as it does a large adsorbed molecule, far too high. The methods' agreement is therefore also counted without it."], "members": [{"member": "0", "note": "Its own record lists a doubt. One of its adsorbed product's ligands still sits in a hollow of the terrace.", "r²SCAN+rVV10": 5.97, "rev-vdW-DF2": 6.14, "RPBE": 4.92}, {"member": "1", "note": "Its own record lists a doubt. One of its adsorbed product's ligands still sits in a hollow of the terrace.", "r²SCAN+rVV10": 5.85, "rev-vdW-DF2": 5.77, "RPBE": 4.21}, {"member": "2", "note": "Its own record lists a doubt. One of its adsorbed product's ligands still sits in a hollow of the terrace.", "r²SCAN+rVV10": 6.51, "rev-vdW-DF2": 6.12, "RPBE": 4.25}, {"member": "3", "note": "Its own record lists a doubt.", "r²SCAN+rVV10": 6.93, "rev-vdW-DF2": 6.28, "RPBE": 4.1}, {"member": "4", "note": "Its own record lists a doubt. One of its adsorbed product's ligands still sits in a hollow of the terrace.", "r²SCAN+rVV10": 8.61, "rev-vdW-DF2": 7.58, "RPBE": 5.19}], "agreement": {"margin": 0.03, "all methods but RPBE": {"on_each_member's_sign": {"agree": 5, "disagree": 0}, "on_each_pair's_order": {"agree": 9, "disagree": 0, "too_close_to_tell": 1}}, "all methods": {"on_each_member's_sign": {"agree": 5, "disagree": 0}, "on_each_pair's_order": {"agree": 6, "disagree": 4}}, "rev-vdW-DF2 against r²SCAN+rVV10": {"on_each_member's_sign": {"agree": 5, "disagree": 0}, "on_each_pair's_order": {"agree": 9, "disagree": 0, "too_close_to_tell": 1}, "mean_difference": -0.396, "mean_absolute_difference_as_percent_of_the_mean_size": 6.8, "mean_absolute_difference_in_changes_between_members_as_percent_of_their_mean_size": 45.8}, "RPBE against r²SCAN+rVV10": {"on_each_member's_sign": {"agree": 5, "disagree": 0}, "on_each_pair's_order": {"agree": 6, "disagree": 4}, "mean_difference": -2.24, "mean_absolute_difference_as_percent_of_the_mean_size": 33.1, "mean_absolute_difference_in_changes_between_members_as_percent_of_their_mean_size": 91.5}}}]}